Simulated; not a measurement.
{"formula": "TmIr3B2", "space_group": "P6/mmm", "property": "Seebeck coefficient against doping and temperature", "of": {"carriers": "holes"}, "method": {"name": "Boltzmann equation at a constant relaxation time, on r²SCAN's bands with spin–orbit coupling", "program": "VASP 6.6.1 and BoltzTraP2 26.3.1", "known_error": "In our tests on six undoped semimetals at 300 K, it had the wrong sign in four, and missed the measured coefficients by 9 to 177 μV/K. In later tests with our DFT code on ScAs and WSi₂, whose bands overlap by over 1 eV, it had the right signs, and missed their small coefficients by up to 7 μV/K. Our only test on a doped crystal whose bands overlap by over 0.1 eV in r²SCAN was Cu₃SbSe₄, which is really a semiconductor, and there it missed measured coefficients by up to 340 μV/K."}, "notes": ["The bands are VASP's, with its own PAW files, since our DFT code can't give spin–orbit coupling with the PAW files that we made to hold 4f in the core. So their gap without the coupling can differ from the ground state's.", "Each mass is that of one parabolic band with as many holes and the same conductivity or Seebeck coefficient. Those are of the holes alone, and count the undoped crystal's own among them.", "The values without an axis are for grains of all orientations side by side.", "While one sign of carrier conducts, the coefficient depends on how the relaxation time changes with energy, and not on its length. The second set of values has scattering in proportion to the density of states, which in doped crystals missed measurements by more, nearly always falling short, and sometimes had the wrong sign. Among undoped semimetals it had the measured sign in CoSi, NbP, NbAs, TaAs and ScAs, but on r²SCAN's bands not in Fe₂VAl.", "Doping only moves the Fermi level in the static crystal's bands, which is crude at 10²¹ per cm³. Phonon drag and polarons are left out, and whether the crystal can be so doped or so heated isn't calculated.", "The remaining notes are on the crystal's structure and ground state.", "Tm is calculated as trivalent, with its 4f electrons held in the core, so their moment and levels are left out. Its PAW file is pslibrary's, regenerated with an added f projector that was set by agreement with VASP.", "The ground state's values with spin–orbit coupling are our DFT code's without it, plus the changes that VASP finds in r²SCAN, since our DFT code can't add it with our PAW files that hold 4f electrons in the core."], "caution": "Some of these results are doubtful; see the notes after them.", "structure": {"cell": {"a": 5.42, "c": 3.112}, "sites": [["Tm", "1a", 0, 0, 0], ["Ir", "3g", 0.5, 0, 0.5], ["B", "2c", "1/3", "2/3", 0]], "relaxed_in": "r²SCAN", "starting_structure": "a calculated one from the Materials Project"}, "values": {"net_doping_per_cm3": [1e+18, 1e+19, 1e+20, 1e+21], "seebeck_coefficient_microvolt_per_K": {"300 K": [-11, -11, -11, -10], "600 K": [-21, -21, -21, -20], "900 K": [-29, -29, -29, -29]}, "seebeck_coefficient_with_scattering_by_density_of_states_microvolt_per_K": {"300 K": [-11, -11, -11, -12], "600 K": [-16, -16, -16, -14], "900 K": [-25, -25, -25, -23]}, "seebeck_coefficient_by_axis_microvolt_per_K": {"a": {"300 K": [-4, -4, -4, -6], "600 K": [-10, -10, -10, -13], "900 K": [-18, -18, -18, -21]}, "c": {"300 K": [-15, -15, -14, -11], "600 K": [-27, -27, -27, -24], "900 K": [-34, -34, -34, -33]}}, "conductivity_over_relaxation_time_1e18_per_ohm_m_s": {"300 K": [350, 350, 350, 330], "600 K": [360, 360, 360, 340], "900 K": [360, 360, 360, 340]}, "conductivity_over_relaxation_time_by_axis_1e18_per_ohm_m_s": {"a": {"300 K": [190, 190, 190, 180], "600 K": [180, 180, 180, 180], "900 K": [180, 180, 180, 170]}, "c": {"300 K": [680, 680, 680, 640], "600 K": [710, 710, 700, 660], "900 K": [720, 720, 720, 670]}}, "undoped_seebeck_coefficient_microvolt_per_K": {"300 K": -11, "600 K": -21, "900 K": -29}, "undoped_seebeck_coefficient_with_scattering_by_density_of_states_microvolt_per_K": {"300 K": -11, "600 K": -16, "900 K": -25}, "undoped_seebeck_coefficient_by_axis_microvolt_per_K": {"a": {"300 K": -4, "600 K": -10, "900 K": -18}, "c": {"300 K": -15, "600 K": -27, "900 K": -34}}, "undoped_conductivity_over_relaxation_time_1e18_per_ohm_m_s": {"300 K": 350, "600 K": 360, "900 K": 360}, "undoped_conductivity_over_relaxation_time_by_axis_1e18_per_ohm_m_s": {"a": {"300 K": 190, "600 K": 180, "900 K": 180}, "c": {"300 K": 680, "600 K": 710, "900 K": 720}}, "undoped_carriers_of_each_sign_per_cm3": {"300 K": 2.5e+21, "600 K": 2.6e+21, "900 K": 2.8e+21}, "fermi_level_below_the_valence_band_top_eV": {"300 K": [0.68, 0.68, 0.69, 0.72], "600 K": [0.68, 0.68, 0.69, 0.73], "900 K": [0.68, 0.69, 0.69, 0.73]}, "conductivity_mass_in_electron_masses": {"300 K": [0.36, 0.36, 0.37, 0.41], "600 K": [0.39, 0.39, 0.39, 0.43], "900 K": [0.42, 0.42, 0.43, 0.47]}, "seebeck_mass_in_electron_masses": {"300 K": [0.69, 0.69, 0.69, 0.62], "600 K": [0.64, 0.64, 0.64, 0.57], "900 K": [0.6, 0.6, 0.6, 0.53]}, "overlap_of_these_bands_eV": 1.44}, "ground_state": {"method": "r²SCAN", "program": "our DFT code", "energy_above_hull_meV_per_atom": 5, "magnetic_order_without_4f_moments": "none"}, "notes_on_the_results": {"notes": ["The undoped crystal's own electrons and holes change the coefficient by 10 μV/K or more up to 10²¹ per cm³ at 300 K, up to 10²¹ at 600 K and up to 10²¹ at 900 K, and the second set's often at heavier doping and lower temperature too. Those values, of which some even have their sign reversed, hang on the overlap, and on giving electrons and holes the same relaxation time. r²SCAN can close a real gap. In our DFT code and without spin–orbit coupling, HSE06 gives these bands no gap.", "The bands have an overlap of 1.44 eV, against an overlap of 1.30 eV without spin–orbit coupling. A narrow gap or an overlap can change much with the method, and these results with it. The 4f electrons of Tm are held in the core. That leaves out their moments, which would scatter the carriers, and their levels, which may lie in the gap and trap them.", "Within 0.3 eV of their top, the valence bands have maxima at a point near k = (0.5, 0, 0.32) (6 valleys). Here k is in the reciprocal axes of the conventional cell. Valleys with a barrier of under 15 meV between them count as one.", "BoltzTraP2 interpolated the bands from 803 k-points that symmetry leaves distinct, and misses further points in and around the overlap by about 8 meV.", "If the real crystal has a gap, even HSE06 may leave it too narrow or closed, since the structure was relaxed without one, which can move the bonds that set it.", "The undoped values hang on the overlap, and the coefficient above all on the assumption that electrons and holes have the same relaxation time.", "No doping that was calculated gives the coefficient the carriers' own sign, so they have no power factor."]}, "run_times": {"this_property": ["VASP, r²SCAN single point, 2 runs (6 atoms): 30 s (96 k-points, light settings) and 1.7 min (832 k-points) on 4 vCPUs (AMD EPYC).", "VASP, r²SCAN single point with band energies (6 atoms, 832 k-points, bands at 144 k-points): 1.9 min on 4 vCPUs (AMD EPYC).", "VASP, r²SCAN+SOC single point with band energies, 4 runs (6 atoms, 832 k-points): from 4.6 min (bands at 56 k-points) to 19 min (bands at 258 k-points) on 16 vCPUs (AMD EPYC), summing to 51 min.", "BoltzTraP2, band interpolation and Boltzmann transport (6 atoms, 10 bands, 803 irreducible k-points): 54 s on 4 vCPUs (Intel Xeon).", "BoltzTraP2, band interpolation and search for valleys (6 atoms, 10 bands, 803 irreducible k-points): 44 s on 4 vCPUs (Intel Xeon).", "Together these used 14 vCPU-hours."]}}